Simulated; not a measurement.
{"formula": "Ti2Pd8P", "space_group": "Immm", "property": "optical response and colour of a metal", "method": {"name": "r²SCAN", "program": "dft", "known_error": "In our tests on 21 metals, its reflectance near 633 nm missed the measured one by 4 percentage points in the median, but by 19 to 28 in copper, TiN and AuAl₂, and in an earlier test by 38 in VN."}, "notes": ["The spectrum is that of independent particles, without local fields or spin–orbit coupling. The free electrons' damping isn't calculated, but taken as 0.1 eV. The transitions between bands are smeared by 0.1 eV, and their lifetimes, which would smooth peaks and dips, are left out.", "A reflectance is a flat surface's at normal incidence, and the colour is that of its mirror reflection in daylight. They and ε are means over polarisations. The film is free-standing and has that mean ε, and the sunlight is AM1.5G. The sphere is far smaller than the wavelength, and a value for a range is a mean over photon energy.", "The lowest plasmon is taken as the first energy at which ε₁ rises through zero with an ε₂ under 2, or under 5 if that zero is sharp."], "structure": {"cell": {"a": 4.467, "b": 5.548, "c": 13.313}, "sites": [["Ti", "4i", 0, 0, 0.1899], ["Pd", "4g", 0, 0.2505, 0], ["Pd", "4j", 0.5, 0, 0.3078], ["Pd", "8l", 0, 0.2581, 0.3683], ["P", "2c", 0.5, 0.5, 0]], "relaxed_in": "r²SCAN", "starting_structure": "a calculated one from the Alexandria database"}, "values": {"unscreened_plasma_energy_of_free_electrons_eV": 2.82, "least_unscreened_plasma_energy_over_polarisations_eV": 1.71, "polarisation_of_plasmon_and_onset": "along a", "lowest_plasmon_eV": null, "interband_onset_eV": null, "reflectance_percent": {"450 nm": 56, "550 nm": 58, "633 nm": 58, "650 nm": 58}, "permittivity_at_633_nm": {"ε1": 7.2, "ε2": 32}, "interband_ε2": {"0.5 eV": 27, "0.75 eV": 26, "1 eV": 29, "1.25 eV": 25, "1.5 eV": 32, "2 eV": 31, "3 eV": 21, "5 eV": 7.8}, "colour_CIELAB": {"L*": 81, "a*": -1, "b*": 2, "C*": 2}, "sunlight_absorbed_by_an_opaque_piece_percent": 43, "daylight_through_a_10_nm_film_percent": 14, "width_of_hyperbolic_range_eV": 0.0, "absorption_of_a_small_sphere_in_water_um2_per_um3": {"400 to 700 nm": 10, "700 to 1350 nm": 3.1}, "mean_interband_ε2_from_800_to_2500_nm": 27}, "ground_state": {"method": "r²SCAN", "program": "dft", "energy_above_hull_meV_per_atom": 41, "magnetic_order": "none"}, "notes_on_the_results": {"notes": ["The free electrons' plasma energy is 2.82 eV (3.6 along a, 2.9 along b and 1.7 along c). The plasmon is given for light polarised along a, where the crystal conducts best. That polarisation's ε₁ first rises through zero at 0.74 eV, but with an ε₂ of 28 that is too damped to count as a plasmon. That polarisation has no plasmon up to 24 eV.", "Up to 8 eV, the mean ε₂ of the transitions between bands has a local peak of 36 at 1.7 eV. For light polarised along a, the ε₂ of the transitions between bands is already over 1 at 0.3 eV, the lowest energy that is looked at, so no onset is given.", "At 633 nm, depending on the polarisation, it reflects 59% along a, 57% along b and 58% along c, a contrast of 2 points.", "The absorption of a small sphere of it in water has no strong, clear peak between 0.5 and 5 eV, but rises to 68 μm² per μm³ by 5 eV. The sphere's plasmon needs ε₁ near −3.5 and a small ε₂.", "From 2.30 eV to 2.89 eV, ε₁ is negative for one polarisation and positive for another, and that is the widest of several such stretches. But to count as hyperbolic it has to be larger in size than ε₂ in both, and no such range is 0.05 eV wide. Within that stretch it comes nearest at 2.80 eV, where ε is −1.4 + 20i along a, 2.5 + 22i along b and −2.6 + 23i along c."]}, "run_times": {"this_property": ["r²SCAN single point with independent-particle optics (11 atoms, 432 k-points, 190 bands, k·p interpolation between the k-points): 2.6 min on 4 vCPUs (AMD EPYC)."]}}